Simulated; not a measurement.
{"formula": "BaSe3", "space_group": "P-42_1m", "property": "orbital make-up of the electronic states", "method": {"name": "r²SCAN+rVV10, with Löwdin's projections of the states", "program": "our DFT code", "known_error": "In our tests on 61 crystals, our DFT code and VASP agreed within 0.05 eV on a centre and 1 point on a share nine times in ten, but another choice of orbitals often changes a share by 10 to 60% of itself, and typically moves a centre by 0.1 eV, or by 0.3 for an early metal's d and 0.7 for a metal's p."}, "notes": ["Our DFT code projects the states on free atoms' orbitals, made orthogonal by Löwdin's method, and our own script averages over energy, so counts and shares are approximate.", "A shell's centre is the mean energy of the middle 80% of its filled states, over all its element's atoms, and its marks are the means around their 10% and 90% points. Its count includes its share of the bonds, so a formally empty shell has one too.", "Energies are from the valence-band top, and states are counted down to −17 eV. A shell may have gaps between its marks, so its centre is a mean and needn't be a level. Weight in a distant band can pull a mark far out, and the centre too.", "The shares of the highest filled and the lowest empty state are means over any states that are degenerate with them. Those within 0.3 eV can differ, since a flatter band nearby can outweigh that state.", "The rest of the states lies in shells that aren't named, such as most elements' outer s, or in no orbital, as between the atoms. Most metals' empty p shells aren't projected on, so their neighbours' counts and shares take in part of that weight.", "The empty d shell of Ba is projected on for the shares, and not for the counts.", "The d shell of Ba is wide enough to take in part of the neighbours' states, so its weight in the filled states can be too high.", "These states are calculated without spin–orbit coupling, which would split Ba 5p and Se 4p.", "The remaining notes are on the crystal's structure and ground state.", "The gap in r²SCAN+rVV10 is typically 20 to 30% too narrow, by our tests."], "caution": "The crystal's structure or ground state is in some doubt; see the notes after the results.", "structure": {"cell": {"a": 7.298, "c": 4.231}, "sites": [["Ba", "2a", 0, 0, 0], ["Se", "2c", 0, 0.5, 0.171], ["Se", "4e", 0.1916, 0.6916, 0.485]], "relaxed_in": "r²SCAN+rVV10", "starting_structure": "a measured one from the Crystallography Open Database"}, "values": {"filled_shells": {"Ba 5p": {"electrons_per_atom": 6.0, "centre_eV": -12.55, "lower_mark_eV": -13.2, "upper_mark_eV": -11.8}, "Se 4p": {"electrons_per_atom": 4.5, "centre_eV": -2.49, "lower_mark_eV": -6.0, "upper_mark_eV": -0.5}}, "shares_within_0.3_eV_of_the_valence_band_top_percent": {"Se 4p": 90, "Ba 5d": 7, "the rest": 3}, "shares_within_0.3_eV_of_the_conduction_band_bottom_percent": {"Se 4p": 70, "Ba 5d": 15, "the rest": 15}, "shares_of_the_highest_filled_state_percent": {"Se 4p": 97, "the rest": 3}, "shares_of_the_lowest_empty_state_percent": {"Se 4p": 55, "Ba 5d": 28, "the rest": 17}}, "ground_state": {"method": "r²SCAN+rVV10", "program": "our DFT code", "energy_above_hull_meV_per_atom": 0, "magnetic_order": "none"}, "notes_on_the_results": {"notes": ["The highest energy at which Ba 5p holds most of the states is −11.66 eV, and the next band begins 0.60 eV above that.", "The remaining notes are on the crystal's structure and ground state.", "Learned potentials relaxed some other structures of this formula and put them higher, and DFT didn't calculate them, so one may still be lower."]}, "run_times": {"this_property": ["Our DFT code, r²SCAN+rVV10 single point with density of states, 2 runs (8 atoms, 96 k-points, 832-point k-mesh for the density of states): 17 to 23 s each on 16 vCPUs.", "Of these, the runs added for the analysis of the shells used 6.1 vCPU-minutes.", "Of these, the runs added for the analysis of the band edges used 4.5 vCPU-minutes."]}}